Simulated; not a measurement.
{"material": "amorphous SiO₂/largely crystalline HfO₂ with an oxide layer of 50% Ge and 50% Y", "family": "dipole layers between amorphous silica and largely crystalline hafnia", "design": {"dopant": "Y", "codopant": "Ge", "share": 50}, "added_cations_1e14_per_cm2": {"Ge": 3.63, "Y": 3.63}, "method": "Learned potentials made this structure. NEP89 quenched the two films, and PET-MAD relaxed them, and then, with every mass set to 25 u, melted the middle of the stack at 5000 K, held it at 3200 K for 4.5 ps, cooled it to 1400 K in 9 ps and then to 100 K, and relaxed it. r²SCAN at 500 eV (PAW, Γ point, dipole correction) then relaxed it for up to 12 steps, towards 0.12 eV/Å. Atoms tagged 0 stayed where the potentials put them, and those tagged 2 moved as one body. The undoped stacks' and crystalline oxides' values were calculated beforehand in the DFT code, with the same PAW files. A threshold shift is the vacuum step of a blank, which is the same stack with a layer of HfO₂, less this stack's.", "check_against_measurements": "This method missed its check: for six elements, differences between mean shifts were 0.32 V off, where 0.25 was allowed and predicting no change gives 0.44. That supports a large change's direction, and not its size. The other quantities are unchecked. No measured shift was compared for Ge. Measured with Y alone, in other stacks: −0.14 V for 0.1 nm of its oxide, and −0.22 V for 0.7 nm (Zheng et al., IEEE Transactions on Electron Devices, 2022).", "limits": "There is no silicon channel, gate metal or fixed charge, and the layer was put at the interface by hand. The potentials have no explicit long-range electrostatics. PET-MAD's energies favour large dipoles more than r²SCAN's do, so it probably exaggerates differences between layers. The slab's free faces can set its gap. The melt's height is fixed by an assumed volume for each oxide, which the added thickness mostly repeats.", "note": "This is one small glass. Its step scatters from glass to glass by 0.6 to 1.2 V, depending on the layer, so only the mean of many is a prediction. A state's shares are as the DFT code divides it among the atoms, and another division would give other shares.", "zero_of_the_shifts": "The blank only adds HfO₂ to HfO₂, which should shift nothing, yet its vacuum step lies 0.26 ± 0.05 V from that of the stack with no layer, for an unknown cause. So the zero of these shifts is unsure by about that much, and those from the blank were mostly more negative than the measured ones. This layer's mean shift is negative from the blank and positive from the stack with no layer, so the calculation doesn't show which way it moves a threshold.", "threshold_shift_of_all_cells_V": {"mean": -0.162, "standard_error": 0.073, "cells": 127, "mean_from_the_stack_with_no_layer": 0.098}, "r2SCAN": {"vacuum_step_hafnia_less_silica_eV": -1.876, "slab_gap_eV": 3.979, "highest_filled_state_shares": {"Si": 0.0, "O": 0.95, "Hf": 0.03, "Y": 0.02, "Ge": 0.0}, "lowest_empty_state_shares": {"Si": 0.01, "O": 0.5, "Hf": 0.27, "Y": 0.03, "Ge": 0.19}, "threshold_shift_V": 1.254, "largest_force_left_eV_per_angstrom": 0.112, "dopants": {"Ge": {"effective_coordination_number": 4.21, "oxygen_bond_angstrom": 1.791, "share_of_its_oxygens_on_Si": 0.0, "share_of_its_oxygens_on_Hf": 0.67}, "Y": {"effective_coordination_number": 5.67, "oxygen_bond_angstrom": 2.302, "share_of_its_oxygens_on_Si": 0.33, "share_of_its_oxygens_on_Hf": 0.5}}, "Si_O_Si_bridges": 44, "oxygens_on_one_Si": 8, "O_O_bonds": 0}, "structure_from_the_learned_potentials": {"cell_angstrom": [10.5, 10.5, 30.0], "elements": "Si O O Si Si O O O O Si O O O Si O Si O Si O O O O Si O Si Si Si Si O O Si O O O Si Si Si Si O O O O Si O O O Si O O O O O O O O Si O O O O O O O O O Si O Si O Si O Si O O O Hf O O Hf O Hf Hf Hf O O Hf Hf O Hf O O O Hf O Hf O O O O O Hf Hf O O Hf O Hf O O O O O O Hf Hf O O Hf O O O O O Hf O Hf O O O Hf O Hf O O O Hf Hf O O Hf O O O O Y O Y O O O Ge O O O Y Ge O O Ge O Ge Y O O O O", "tags": "0111101011101010110111000111001100110100100001010011111111011110001000012122112121212112222112111121222122111121111221221211222222122112121121211111111111111111111111", "positions_angstrom": [[6.169, 8.598, 8.875], [0.38, 10.497, 11.957], [9.744, 3.094, 10.258], [9.485, 10.05, 11.324], [7.043, 5.206, 11.281], [3.147, 6.063, 7.116], [2.44, 4.79, 11.352], [7.966, 6.501, 6.372], [5.477, 8.141, 10.32], [7.71, 9.322, 13.546], [6.774, 10.365, 14.481], [3.481, 0.656, 8.535], [7.869, 2.156, 15.198], [1.668, 5.991, 7.806], [6.81, 8.327, 12.662], [1.436, 3.488, 6.507], [2.187, 8.235, 14.418], [1.691, 0.572, 12.681], [7.749, 8.847, 9.066], [2.079, 2.008, 12.048], [5.344, 1.253, 10.538], [1.85, 7.344, 11.853], [9.06, 3.06, 6.852], [9.16, 4.525, 7.497], [2.323, 1.757, 8.723], [9.81, 4.17, 11.514], [6.601, 1.55, 14.381], [1.578, 6.094, 10.846], [2.502, 4.258, 5.494], [5.231, 5.897, 5.716], [8.552, 7.642, 9.829], [8.364, 4.707, 12.059], [0.892, 1.212, 9.245], [1.892, 6.64, 9.286], [5.596, 7.594, 11.873], [1.41, 0.723, 15.934], [6.396, 6.218, 6.86], [2.713, 8.307, 12.877], [6.425, 4.864, 7.797], [9.197, 1.808, 7.886], [4.98, 6.537, 17.626], [5.918, 7.503, 7.715], [6.14, 3.351, 7.22], [2.119, 2.193, 7.171], [5.834, 2.175, 8.289], [2.914, 2.87, 9.737], [3.899, 4.96, 6.143], [4.258, 7.869, 12.712], [10.445, 3.09, 5.912], [4.702, 3.563, 6.471], [5.652, 4.358, 16.461], [4.34, 3.169, 12.018], [0.057, 5.527, 10.953], [10.46, 3.529, 12.82], [5.827, 5.969, 12.046], [5.723, 2.523, 11.498], [6.472, 3.768, 10.722], [9.075, 0.53, 10.118], [7.493, 2.953, 6.337], [5.226, 1.9, 15.146], [7.57, 6.491, 10.424], [9.491, 8.466, 10.875], [1.454, 0.728, 14.293], [9.209, 6.753, 8.704], [0.376, 6.528, 6.885], [5.028, 0.92, 8.954], [8.418, 10.3, 12.497], [9.854, 1.72, 9.368], [5.696, 10.062, 8.454], [9.309, 6.097, 7.255], [1.32, 4.409, 7.866], [2.891, 3.228, 11.328], [7.305, 10.135, 22.689], [6.208, 7.526, 15.527], [2.051, 2.399, 24.454], [5.556, 3.771, 22.979], [2.37, 4.355, 17.021], [9.257, 4.291, 16.721], [3.807, 6.354, 24.082], [9.062, 3.536, 20.821], [2.055, 3.769, 22.981], [3.982, 2.211, 20.15], [9.054, 9.021, 22.982], [0.752, 5.803, 14.929], [5.558, 5.209, 24.505], [7.402, 2.229, 20.384], [0.132, 2.108, 20.329], [7.304, 7.609, 22.497], [0.307, 6.356, 24.082], [0.302, 7.608, 22.497], [9.055, 7.65, 24.455], [7.19, 8.909, 19.027], [2.034, 9.666, 19.118], [5.557, 10.459, 24.504], [3.949, 2.917, 16.253], [0.512, 0.463, 19.212], [5.235, 9.694, 17.529], [5.94, 0.921, 20.008], [2.052, 7.649, 24.457], [2.668, 3.802, 14.771], [2.054, 9.02, 22.983], [7.307, 6.356, 24.081], [3.8, 7.608, 22.498], [7.431, 3.26, 18.607], [0.305, 1.106, 24.079], [0.305, 10.134, 22.691], [8.767, 2.285, 17.005], [9.029, 6.133, 20.432], [8.87, 0.892, 20.418], [5.318, 8.769, 20.717], [0.301, 2.358, 22.495], [0.497, 5.578, 18.923], [7.365, 5.871, 18.65], [9.08, 4.711, 18.799], [5.568, 4.83, 18.78], [9.055, 10.459, 24.505], [3.798, 2.358, 22.496], [9.265, 9.709, 19.034], [0.307, 4.885, 22.692], [2.056, 10.458, 24.506], [2.084, 2.777, 20.521], [5.552, 2.401, 24.45], [2.006, 6.291, 20.96], [3.72, 7.152, 20.462], [2.058, 5.208, 24.506], [3.806, 1.107, 24.08], [9.052, 2.401, 24.451], [3.805, 4.884, 22.692], [5.553, 7.65, 24.453], [9.055, 3.772, 22.979], [5.58, 3.483, 20.714], [7.306, 1.107, 24.078], [3.804, 10.134, 22.692], [3.668, 0.324, 19.488], [8.248, 0.497, 17.714], [5.554, 9.022, 22.981], [0.287, 7.125, 20.512], [7.301, 2.36, 22.494], [5.578, 6.195, 20.433], [7.32, 7.277, 20.292], [9.056, 5.209, 24.505], [9.067, 8.651, 20.825], [7.306, 4.886, 22.689], [2.112, 8.891, 20.927], [7.314, 9.164, 16.561], [4.426, 3.002, 18.337], [0.176, 7.988, 15.692], [3.93, 6.278, 15.146], [6.541, 2.01, 12.816], [0.439, 8.385, 18.998], [5.501, 6.036, 16.02], [0.068, 1.66, 16.154], [3.511, 5.351, 19.287], [2.027, 6.812, 16.935], [3.737, 8.275, 16.518], [5.456, 9.869, 19.286], [3.326, 8.167, 18.725], [2.708, 1.436, 16.556], [2.389, 5.462, 15.474], [1.491, 9.727, 16.643], [2.11, 5.56, 18.271], [0.209, 3.653, 14.853], [8.746, 8.678, 14.612], [10.072, 2.878, 18.618], [9.222, 8.535, 17.272], [2.763, 9.891, 12.433]]}, "structure_after_r2SCAN": {"cell_angstrom": [10.5, 10.5, 30.0], "elements": "Si O O Si Si O O O O Si O O O Si O Si O Si O O O O Si O Si Si Si Si O O Si O O O Si Si Si Si O O O O Si O O O Si O O O O O O O O Si O O O O O O O O O Si O Si O Si O Si O O O Hf O O Hf O Hf Hf Hf O O Hf Hf O Hf O O O Hf O Hf O O O O O Hf Hf O O Hf O Hf O O O O O O Hf Hf O O Hf O O O O O Hf O Hf O O O Hf O Hf O O O Hf Hf O O Hf O O O O Y O Y O O O Ge O O O Y Ge O O Ge O Ge Y O O O O", "tags": "0111101011101010110111000111001100110100100001010011111111011110001000012122112121212112222112111121222122111121111221221211222222122112121121211111111111111111111111", "positions_angstrom": [[6.169, 8.598, 8.875], [0.357, 10.46, 11.893], [9.678, 3.123, 10.171], [9.462, 10.035, 11.264], [6.991, 5.195, 11.217], [3.147, 6.063, 7.116], [2.375, 4.802, 11.343], [7.966, 6.501, 6.372], [5.411, 8.111, 10.256], [7.637, 9.318, 13.382], [6.633, 10.293, 14.298], [3.481, 0.656, 8.535], [7.614, 2.133, 15.032], [1.668, 5.991, 7.806], [6.802, 8.298, 12.485], [1.436, 3.488, 6.507], [2.119, 8.273, 14.288], [1.673, 0.569, 12.568], [7.749, 8.847, 9.066], [2.058, 1.998, 11.943], [5.277, 1.254, 10.526], [1.799, 7.364, 11.786], [9.06, 3.06, 6.852], [9.16, 4.525, 7.497], [2.323, 1.757, 8.723], [9.745, 4.164, 11.44], [6.396, 1.461, 14.222], [1.522, 6.095, 10.816], [2.502, 4.258, 5.494], [5.231, 5.897, 5.716], [8.535, 7.629, 9.819], [8.303, 4.694, 12.011], [0.892, 1.212, 9.245], [1.892, 6.64, 9.286], [5.543, 7.563, 11.793], [1.204, 0.683, 15.774], [6.396, 6.218, 6.86], [2.681, 8.33, 12.763], [6.425, 4.864, 7.797], [9.197, 1.808, 7.886], [4.755, 6.448, 17.255], [5.918, 7.503, 7.715], [6.14, 3.351, 7.22], [2.119, 2.193, 7.171], [5.834, 2.175, 8.289], [2.909, 2.912, 9.692], [3.899, 4.96, 6.143], [4.224, 7.882, 12.64], [10.445, 3.09, 5.912], [4.702, 3.563, 6.471], [5.397, 4.253, 16.122], [4.301, 3.228, 11.974], [-0.0, 5.534, 10.926], [10.381, 3.424, 12.689], [5.768, 5.943, 11.985], [5.656, 2.555, 11.422], [6.423, 3.771, 10.63], [9.069, 0.512, 10.063], [7.493, 2.953, 6.337], [4.966, 1.708, 14.919], [7.528, 6.483, 10.379], [9.473, 8.441, 10.87], [1.426, 0.723, 14.165], [9.209, 6.753, 8.704], [0.376, 6.528, 6.885], [5.028, 0.92, 8.954], [8.367, 10.335, 12.397], [9.854, 1.72, 9.368], [5.696, 10.062, 8.454], [9.309, 6.097, 7.255], [1.32, 4.409, 7.866], [2.852, 3.255, 11.285], [7.044, 10.08, 22.344], [6.061, 7.382, 15.178], [1.79, 2.344, 24.11], [5.294, 3.716, 22.634], [2.059, 4.245, 16.708], [9.032, 4.23, 16.426], [3.546, 6.3, 23.737], [8.804, 3.48, 20.486], [1.793, 3.714, 22.637], [3.726, 2.162, 19.828], [8.793, 8.966, 22.637], [0.579, 5.755, 14.621], [5.296, 5.154, 24.16], [7.145, 2.18, 20.068], [-0.111, 2.046, 20.004], [7.042, 7.554, 22.153], [0.046, 6.301, 23.737], [0.041, 7.553, 22.152], [8.793, 7.596, 24.11], [6.935, 8.849, 18.728], [1.814, 9.609, 18.754], [5.295, 10.404, 24.16], [3.713, 2.811, 15.972], [0.286, 0.396, 18.94], [5.005, 9.622, 17.211], [5.719, 0.865, 19.645], [1.79, 7.594, 24.112], [2.52, 3.703, 14.485], [1.793, 8.965, 22.638], [7.045, 6.301, 23.736], [3.538, 7.553, 22.154], [7.222, 3.167, 18.273], [0.044, 1.052, 23.735], [0.043, 10.079, 22.346], [8.522, 2.184, 16.788], [8.78, 6.08, 20.106], [8.614, 0.844, 20.078], [5.06, 8.717, 20.399], [0.04, 2.303, 22.15], [0.238, 5.544, 18.576], [7.113, 5.797, 18.328], [8.842, 4.669, 18.476], [5.308, 4.784, 18.434], [8.793, 10.404, 24.16], [3.537, 2.303, 22.151], [9.051, 9.638, 18.736], [0.045, 4.83, 22.347], [1.794, 10.403, 24.161], [1.836, 2.743, 20.213], [5.291, 2.346, 24.106], [1.755, 6.212, 20.612], [3.463, 7.099, 20.126], [1.796, 5.153, 24.162], [3.544, 1.052, 23.735], [8.791, 2.346, 24.106], [3.544, 4.829, 22.347], [5.291, 7.595, 24.108], [8.794, 3.717, 22.634], [5.328, 3.42, 20.393], [7.044, 1.052, 23.733], [3.543, 10.079, 22.347], [3.433, 0.267, 19.213], [8.049, 0.357, 17.375], [5.293, 8.967, 22.636], [0.048, 7.066, 20.176], [7.039, 2.305, 22.15], [5.324, 6.146, 20.088], [7.072, 7.204, 19.961], [8.795, 5.154, 24.16], [8.826, 8.586, 20.498], [7.044, 4.832, 22.344], [1.87, 8.827, 20.579], [7.091, 9.004, 16.32], [4.193, 2.961, 18.032], [-0.009, 7.892, 15.52], [3.725, 6.182, 14.798], [6.467, 2.003, 12.703], [0.227, 8.333, 18.678], [5.292, 5.928, 15.651], [-0.162, 1.58, 15.916], [3.274, 5.293, 18.944], [1.852, 6.717, 16.632], [3.555, 8.179, 16.196], [5.21, 9.809, 18.965], [3.112, 8.108, 18.394], [2.457, 1.384, 16.49], [2.205, 5.364, 15.156], [1.215, 9.679, 16.459], [1.859, 5.468, 17.947], [-0.019, 3.613, 14.723], [8.646, 8.646, 14.439], [9.878, 2.849, 18.312], [8.965, 8.339, 17.058], [2.76, 9.904, 12.306]]}, "run_times": ["melt and quench of 2 cells with the learned potential PET-MAD, 64 runs (166 atoms): 2,985 to 5,822 s each on 4 vCPUs (AMD EPYC, Intel Xeon).", "r²SCAN relaxation, 128 runs (166 atoms): 103 to 894 s each on 16 vCPUs (AMD EPYC, Intel Xeon).", "HSE06 single point, 4 runs (166 atoms): 470 to 863 s each on 16 vCPUs (AMD EPYC, Intel Xeon)."]}